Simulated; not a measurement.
{"formula": "NbS4", "space_group": "C2/c", "property": "dielectric response", "method": {"name": "r²SCAN perturbation theory for the field, and r²SCAN+rVV10 finite displacements for the vibrations, at 0 K", "program": "dft"}, "notes": ["In our tests on crystals that have gaps under 1.5 eV and no Pb or Bi, the electronic permittivity was up to 40% off.", "The indices and the reflectance, at normal incidence, hold well below the gap and above the vibrations, and the polarisability is by Clausius and Mossotti's relation. A single permittivity is a mean over directions, and the single index and the reflectance follow from the mean electronic permittivity. The principal indices are listed lowest first, and the birefringence is their spread.", "Tensors have x along a and y in the plane of a and b, and a Born tensor is that of the atom at its site's listed position, with a row for each direction of the field. An element's sites are numbered in the structure's order.", "The listed frequencies are harmonic, at Γ and transverse, with each degenerate set given once. Stability away from Γ wasn't calculated."], "caution": "Some of these results are doubtful; see the notes after them.", "structure": {"cell": {"a": 13.261, "b": 10.491, "c": 7.012, "beta": 112.78}, "sites": [["Nb", "8f", 0.133, 0.2516, 0.3828], ["S", "8f", 0.0114, 0.1539, 0.019], ["S", "8f", 0.03, 0.3488, 0.0361], ["S", "8f", 0.2265, 0.3099, 0.7564], ["S", "8f", 0.2474, 0.4407, 0.5558]], "relaxed_in": "r²SCAN+rVV10", "starting_structure": "a guess, made by putting other elements into another crystal's structure, and relaxing or resizing it with learned potentials"}, "values": {"static_permittivity": 7.47, "electronic_permittivity": 7.03, "ionic_permittivity": 0.43, "refractive_index": 2.65, "principal_refractive_indices": [2.249, 2.295, 3.283], "birefringence": 1.034, "reflectance_below_the_gap": 0.205, "electronic_polarisability_Å3_per_formula_unit": 17.9, "static_permittivity_tensor": [[9.9, 0, 2.92], [0, 5.14, 0], [2.92, 0, 7.36]], "electronic_permittivity_tensor": [[9.14, 0, 2.52], [0, 5.06, 0], [2.52, 0, 6.9]], "born_charges_e": [{"site": "Nb", "mean": 1.47, "tensor": [[2.48, -0.12, 0.92], [-0.23, 0.34, 0.43], [0.98, 0.36, 1.61]]}, {"site": "S1", "mean": -0.5, "tensor": [[-0.97, 0.31, -0.1], [-0.05, -0.04, 0.07], [-0.54, -0.3, -0.51]]}, {"site": "S2", "mean": -0.48, "tensor": [[-0.82, -0.18, -0.54], [-0.08, 0.02, -0.07], [-0.14, 0.38, -0.64]]}, {"site": "S3", "mean": -0.46, "tensor": [[-0.59, -0.1, -0.1], [0.16, -0.21, -0.4], [-0.12, 0.15, -0.59]]}, {"site": "S4", "mean": -0.03, "tensor": [[-0.1, 0.25, -0.17], [0.03, -0.11, -0.24], [-0.18, -0.65, 0.13]]}], "infrared_active_frequencies_cm-1": [77, 80, 89, 129, 137, 142, 149, 218, 220, 221, 224, 255, 262, 278, 283, 295, 305, 329, 329, 343, 350, 374, 387, 529, 529, 530, 535], "permittivity_that_each_adds": [0.01, 0.01, 0.03, 0.0, 0.0, 0.0, 0.0, 0.0, 0.06, 0.0, 0.04, 0.0, 0.0, 0.0, 0.0, 0.0, 0.0, 0.23, 0.0, 0.01, 0.01, 0.0, 0.0, 0.0, 0.0, 0.02, 0.0], "other_optical_frequencies_cm-1": [43, 74, 84, 111, 140, 141, 166, 172, 177, 198, 205, 214, 230, 241, 264, 277, 290, 297, 301, 303, 319, 321, 329, 344, 355, 378, 524, 524, 533, 536], "highest_polar_longitudinal_frequency_cm-1": 535}, "ground_state": {"method": "r²SCAN+rVV10", "program": "dft", "energy_above_hull_meV_per_atom": 16, "magnetic_order": "none"}, "notes_on_the_results": {"notes": ["The least direct gap is only 1.20 eV in r²SCAN, whose gaps are usually too narrow, so the electronic permittivity and the figures that follow from it may be too large. In our tests r²SCAN's ε∞ was 7% above measurement in GaAs, but 29% in Cu₂O, whose band edge has d states.", "Of the 0.43 that the ions add to the mean permittivity, 0.23 comes from the vibration at 329 cm⁻¹ (kinetic energy 55% S and 45% Nb), 0.06 from that at 220 cm⁻¹ (93% S) and 0.04 from that at 224 cm⁻¹ (91% S). The polar vibrations' mean frequency, weighted by what each adds and taken over inverse squares, is 206 cm⁻¹. That leaves out those under 80 cm⁻¹, which together add only 0.01.", "The lowest optical vibration's kinetic energy is 100% S, and the highest one's 100% S.", "The structure's symmetry forbids piezoelectricity.", "The remaining notes are on the crystal's structure and ground state.", "Learned potentials relaxed some other structures of this formula and put them higher, and DFT didn't calculate them, so one may still be lower.", "At its size, the gap in r²SCAN+rVV10 is typically 20 to 40% too narrow, by our tests, and can be under half the real one."], "on_the_method": {"known_error": "In our tests against measurements, in r²SCAN, electronic permittivities over 5, in transition metals' compounds, were typically 16% too high (12 crystals), and static ones under 20 in those compounds were 13% off (10, mostly measured at room temperature)."}}, "run_times": {"this_property": ["r²SCAN+rVV10 finite-difference Γ-point phonons with their ground state (20 atoms, 60 k-points): 4.7 min on 16 vCPUs (AMD EPYC).", "r²SCAN DFPT permittivity and Born charges with their ground state (20 atoms, 60 k-points, further k-points of its own for the field's response): 86 s on 16 vCPUs (AMD EPYC).", "Together these used 97 vCPU-minutes."]}}